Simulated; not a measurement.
{"title": "Ge₂H₆(g) + Cl* → GeH₃* + GeH₃Cl(g), at a surface Ge atom next to Ge on Cl-covered Si(001)-2×1", "sort": "exchange with a surface group", "process": "epitaxy on Si from the vapour, or its doping, pretreatment or contamination", "equation": "Ge₂H₆(g) + Cl* → GeH₃* + GeH₃Cl(g)", "surface": "Cl-covered Si(001)-2×1: rows of dimers, eight to a cell. Each dangling bond bears Cl. The site is the two atoms of one dimer (Ge and Ge), which each bear Cl. The step takes place at the first of those two atoms. In the equation, * marks a group on the surface.", "molecules": ["digermane"], "series": [{"series": "exchange with a surface group, as the reaction changes (crystal: Si; face: (001)-2×1; cover of the other sites: Cl; at a surface Ge atom next to Ge)", "what_changes": "the reaction", "here": "Ge₂H₆(g) + Cl* → GeH₃* + GeH₃Cl(g)"}, {"series": "exchange with a surface group, as the site's atoms change (reaction: Ge₂H₆(g) + Cl* → GeH₃* + GeH₃Cl(g); crystal: Si; face: (001)-2×1; cover of the other sites: Cl)", "what_changes": "the site's atoms", "here": "at a surface Ge atom next to Ge"}], "method": {"slab": "The slab has 7 atomic layers, and was built at the bulk's r²SCAN+rVV10 lattice constants. Its lowest two layers are held, as is the underside's ending of H. The top's reconstruction and cover were chosen, and weren't tested against others. For this record DFT relaxed all but the 64 held atoms of the slab's 160 (Ge₂Si₁₁₀H₃₂Cl₁₆), in a periodic cell of 15.37 by 15.37 Å at 90° (2.36 nm²) that is 27.5 Å high.", "dft": "Plane-wave PAW DFT in our DFT code, with a cutoff of 510 eV (around which the plane waves fade out), the single k-point (0.25, 0.25), Gaussian smearing of 0.02 eV and a dipole correction. Each gas is one molecule in a box, at the same cutoff. Structures were converged on r²SCAN+rVV10's own forces, to 0.03 eV/Å unless a doubt says otherwise, by our optimiser, in which a learned potential only chooses the next point. Each energy is then a single point with a search for lower electronic states, magnetic ones included. The values in HSE06-D3(BJ), rev-vdW-DF2, RPBE and ωB97M-V are such single points on r²SCAN+rVV10's structures, and not those methods' own minima or saddles. RPBE has no dispersion term, so can put a state that dispersion binds, as it does a large adsorbed molecule, far too high.", "search": "Paths were searched with the potential PET-MAD (PET-MAD-S 1.6, learned from r²SCAN without spin), with D3(BJ) added. From 1 choice of reacting atoms it relaxed 112 poses with the bonds half made, tried to climb from 19 of them to saddles, and drove the bonds from 10 other starts, and found 6 paths, repeats included. One of the lowest paths was then tried in DFT. Each saddle has a negative curvature in DFT, and was followed down on both sides. A lower path, or another reaction altogether, may exist. Any barrier between the gas and the path's start wasn't searched for in DFT.", "zero_point_terms": "They are harmonic, from the vibrations of 13 atoms at and around the reacting bonds, with all the others held. Each is for r²SCAN+rVV10's own states, and needn't suit a method whose value is between others.", "warnings": "The optimiser's points go through the program's interface for dynamics, which can warn of a trajectory's energy whenever the search jumps to an unrelated structure. A real change of electronic state at a given structure shows against its single point, and is then listed as a doubt."}, "known_errors": ["This sort of step hasn't been checked against measurements. Where 17 of our saddles' energies from the gas were set against experiments, mostly for small molecules on silicon and metals, r²SCAN+rVV10 was off by 0.38 eV on average (70% of their mean size), and too low in 16. On the same structures the error was 0.30 eV (55%) in rev-vdW-DF2, 0.28 eV (51%) in RPBE.", "In 94 random steps of this kind, a second search with two to four times the tries found a path more than 0.1 eV lower, or one with no barrier, in 6, where barriers averaged 1.0 eV. Six slower ones hadn't ended, and neither search can find a mechanism that wasn't among its routes.", "On our structures, mostly of non-metals, VASP's single points repeated 133 of r²SCAN+rVV10's barriers to 0.008 eV on average (1% of their mean size), and 159 reaction energies to 0.012 eV (1%). A finer k-mesh moved such values by under 0.01 eV on average (under 1%), and by 0.17 eV at most.", "Energies are electronic ones, extrapolated to no smearing, with no zero-point, thermal or entropy terms and no spin–orbit coupling. They hold for this slab and coverage, and the slab's size wasn't varied for this case."], "doubts": ["Some of these results are doubtful; see the notes after them."], "reacting_bonds": {"site_and_mechanism": "the two bonds swap partners", "bonds_to_form": ["Ge161–Ge11", "Ge162–Cl159"], "bonds_to_break": ["Ge161–Ge162", "Ge11–Cl159"]}, "outcome": "Two saddles were found on the path.", "values": [{"quantity": "barrier", "definition": "The energy of saddle 2 less that of the path's start. It's the path's largest rise from a minimum to a later saddle.", "eV": {"r²SCAN+rVV10": 2.14, "HSE06-D3(BJ)": 2.12, "rev-vdW-DF2": 1.98, "RPBE": 2.91, "ωB97M-V": 2.15}, "agreement": "The slab's 4 methods with dispersion span 0.17 eV, or 8% of r²SCAN+rVV10's value.", "zero_point_term_to_add_eV": {"r²SCAN+rVV10": -0.02}}, {"quantity": "saddle's energy from the gas", "definition": "The energy of saddle 2 less that of the reactants apart. It's negative where the saddle lies below the gas's level.", "eV": {"r²SCAN+rVV10": 1.91, "HSE06-D3(BJ)": 1.81, "rev-vdW-DF2": 1.76, "RPBE": 3.06, "ωB97M-V": 1.87}, "agreement": "The slab's 4 methods with dispersion agree on the sign, and span 0.15 eV, or 8% of r²SCAN+rVV10's value. RPBE, without dispersion, has the same sign as r²SCAN+rVV10.", "zero_point_term_to_add_eV": {"r²SCAN+rVV10": -0.01}}, {"quantity": "reverse barrier", "definition": "The energy of saddle 2 less that of the path's end. It's the largest such rise on the way back from the path's end.", "eV": {"r²SCAN+rVV10": 2.14, "HSE06-D3(BJ)": 2.17, "rev-vdW-DF2": 1.91, "RPBE": 2.0, "ωB97M-V": 2.36}, "agreement": "The slab's 4 methods with dispersion span 0.45 eV, or 21% of r²SCAN+rVV10's value.", "zero_point_term_to_add_eV": {"r²SCAN+rVV10": -0.09}}, {"quantity": "largest rise", "definition": "Each method's own largest rise from one state to a later one, between the reactants and the products, among the states that it calculated. In r²SCAN+rVV10 it's from the path's start to saddle 2.", "eV": {"r²SCAN+rVV10": 2.14, "HSE06-D3(BJ)": 2.12, "rev-vdW-DF2": 1.98, "RPBE": 3.06, "ωB97M-V": 2.15}, "agreement": "The slab's 4 methods with dispersion span 0.17 eV, or 8% of r²SCAN+rVV10's value.", "zero_point_term_to_add_eV": {"r²SCAN+rVV10": -0.02}}, {"quantity": "adsorption energy", "definition": "The energy of the path's start less that of the reactants apart. It's negative where the gas binds, before it reacts. Only places near the reacting sites were searched.", "eV": {"r²SCAN+rVV10": -0.23, "HSE06-D3(BJ)": -0.31, "rev-vdW-DF2": -0.22, "RPBE": 0.15, "ωB97M-V": -0.27}, "agreement": "The slab's 4 methods with dispersion agree on the sign, and span 0.09 eV, or 39% of r²SCAN+rVV10's value. RPBE, without dispersion, has the opposite sign to r²SCAN+rVV10.", "zero_point_term_to_add_eV": {"r²SCAN+rVV10": 0.01}}, {"quantity": "reaction energy", "definition": "The energy of the products apart less that of the reactants apart. It's negative where the step releases energy. The surface after was relaxed from this path's end, and may not be in its lowest form.", "eV": {"r²SCAN+rVV10": -0.31, "HSE06-D3(BJ)": -0.39, "rev-vdW-DF2": -0.3, "RPBE": -0.13, "ωB97M-V": -0.39}, "agreement": "The slab's 4 methods with dispersion agree on the sign, and span 0.09 eV, or 29% of r²SCAN+rVV10's value. RPBE, without dispersion, has the same sign as r²SCAN+rVV10.", "zero_point_term_to_add_eV": {"r²SCAN+rVV10": 0.02}}, {"quantity": "reaction energy before anything leaves", "definition": "The energy of the path's end less that of the reactants apart.", "eV": {"r²SCAN+rVV10": -0.22, "HSE06-D3(BJ)": -0.36, "rev-vdW-DF2": -0.15, "RPBE": 1.06, "ωB97M-V": -0.49}, "agreement": "The slab's 4 methods with dispersion agree on the sign, and span 0.34 eV, or 155% of r²SCAN+rVV10's value. RPBE, without dispersion, has the opposite sign to r²SCAN+rVV10.", "zero_point_term_to_add_eV": {"r²SCAN+rVV10": 0.07}}, {"quantity": "desorption energy of what leaves", "definition": "The energy of the products apart less that of the path's end. It includes the surface's relaxation afterwards, and no barrier to it was searched for.", "eV": {"r²SCAN+rVV10": -0.08, "HSE06-D3(BJ)": -0.03, "rev-vdW-DF2": -0.15, "RPBE": -1.19, "ωB97M-V": 0.09}, "agreement": "The slab's 4 methods with dispersion disagree on the sign, and span 0.24 eV. RPBE, without dispersion, has the same sign as r²SCAN+rVV10.", "zero_point_term_to_add_eV": {"r²SCAN+rVV10": -0.05}}], "rate_constants": {"about": "log₁₀ of rates in s⁻¹ over one saddle at one site, by harmonic transition-state theory. Each takes its method's energies, and r²SCAN+rVV10's quantum vibrations of the atoms that the zero-point terms cover, with those under 50 cm⁻¹ raised to that. The spread is that of the methods with dispersion. It isn't the whole error, since tunnelling, other paths, anharmonic motion and the other atoms' entropy are left out. None is given where a barrier is too low for the theory, or from a molecule that the method binds by under 3kT. They haven't been checked against measurements, and aren't rates of growth or etching.", "tables": [{"of": "From the gas over saddle 2. It's for a free site and an ideal gas at 1 Torr, and holds while adsorbed molecules mostly desorb again. None is given where they would mostly fill the site.", "rates": [{"celsius": 400, "log10_per_second": {"r²SCAN+rVV10": -13.5, "HSE06-D3(BJ)": -12.7, "rev-vdW-DF2": -12.3, "RPBE": -22.0, "ωB97M-V": -13.2}, "spread_in_decades": 1.2}, {"celsius": 600, "log10_per_second": {"r²SCAN+rVV10": -10.0, "HSE06-D3(BJ)": -9.4, "rev-vdW-DF2": -9.1, "RPBE": -16.6, "ωB97M-V": -9.8}, "spread_in_decades": 0.9}, {"celsius": 800, "log10_per_second": {"r²SCAN+rVV10": -7.8, "HSE06-D3(BJ)": -7.3, "rev-vdW-DF2": -7.1, "RPBE": -13.2, "ωB97M-V": -7.6}, "spread_in_decades": 0.7}, {"celsius": 1000, "log10_per_second": {"r²SCAN+rVV10": -6.3, "HSE06-D3(BJ)": -5.9, "rev-vdW-DF2": -5.7, "RPBE": -10.8, "ωB97M-V": -6.1}, "spread_in_decades": 0.6}]}, {"of": "From the path's start over saddle 2. The molecule can desorb instead, so this doesn't rank gases by how readily they react.", "rates": [{"celsius": 400, "log10_per_second": {"r²SCAN+rVV10": -4.6, "HSE06-D3(BJ)": -4.4, "rev-vdW-DF2": -3.3, "RPBE": null, "ωB97M-V": -4.6}, "spread_in_decades": 1.3}, {"celsius": 600, "log10_per_second": {"r²SCAN+rVV10": null, "HSE06-D3(BJ)": -0.9, "rev-vdW-DF2": null, "RPBE": null, "ωB97M-V": -1.0}}, {"celsius": 800, "log10_per_second": {"r²SCAN+rVV10": null, "HSE06-D3(BJ)": 1.4, "rev-vdW-DF2": null, "RPBE": null, "ωB97M-V": null}}]}]}, "notes": ["Where two minima follow each other on the path, the saddle between them wasn't located. They can differ in conformation or in bonding."], "states": {"about": "All of these are r²SCAN+rVV10's, unless a key names another method. An atom's number is its place in the cell, and a bonded neighbour is any atom within about 1.3 times the sum of the covalent radii, which at a saddle can be a mere contact. Energies count from the surface before the step, with any arriving gas far away. An imaginary wavenumber is from DFT's curvature along a direction that the optimiser's model gave, so its size is a lower limit. Stiff vibrations are the harmonic ones above 1300 cm⁻¹, of the atoms around the reacting bonds alone. Bader's charges are left out where their basins were doubtful, and on a slab with covalent bonds between like atoms, where their signs can mislead. Löwdin's are on another scale, and are too positive by the electrons that their orbitals miss, as their mean shows. A slab's gap and edges are those of the whole thin slab at its k-points, surface states and underside included, so they aren't the material's own. Those points omit Γ, so they can overstate even the slab's gap, and serve only to compare states. Where a molecule has no bound empty level, its LUMO is a state of its box. The dipole is the whole cell's, and is positive where its positive end is on top.", "in_order": [{"state": "the surface before the step", "is": "a minimum", "lengths_Å": {"Ge11–Cl159": 2.16}, "bonded_neighbours_Å": {"Ge11": "Cl159 2.16, Si23 2.40, Si27 2.40, Ge12 2.50", "Cl159": "Ge11 2.16"}, "loewdin_charges_e": {"Ge11": 0.28, "Cl159": -0.21, "mean of all atoms": 0.04}, "gap_eV": {"r²SCAN+rVV10": 1.85, "HSE06-D3(BJ)": 2.32}, "band_edges_from_the_vacuum_eV": {"r²SCAN+rVV10": {"highest_filled": -6.45, "lowest_empty": -4.6}, "HSE06-D3(BJ)": {"highest_filled": -6.78, "lowest_empty": -4.47}}, "dipole_e_Å": -1.29}, {"state": "the arriving gas", "is": "a molecule of Ge₂H₆", "lengths_Å": {"Ge161–Ge162": 2.4}, "stiff_vibrations_per_cm": [2136, 2141, 2145, 2146, 2155, 2156], "bonded_neighbours_Å": {"Ge161": "H168 1.52, H167 1.52, H166 1.52, Ge162 2.40", "Ge162": "H164 1.52, H165 1.52, H163 1.52, Ge161 2.40"}, "loewdin_charges_e": {"Ge161": 0.28, "Ge162": 0.28, "mean of all atoms": 0.04}, "homo_lumo_gap_eV": {"r²SCAN+rVV10": 6.99, "HSE06-D3(BJ)": 7.16}}, {"state": "the path's start", "is": "a minimum", "energy_eV": -0.23, "lengths_Å": {"Ge161–Ge11": 5.45, "Ge162–Cl159": 3.79, "Ge161–Ge162": 2.4, "Ge11–Cl159": 2.16}, "stiff_vibrations_per_cm": [2129, 2134, 2139, 2144, 2149, 2176], "bonded_neighbours_Å": {"Ge11": "Cl159 2.16, Si27 2.39, Si23 2.39, Ge12 2.50", "Cl159": "Ge11 2.16", "Ge161": "H166 1.52, H167 1.52, H168 1.53, Ge162 2.40", "Ge162": "H164 1.52, H163 1.53, H165 1.53, Ge161 2.40"}, "loewdin_charges_e": {"Ge11": 0.27, "Cl159": -0.21, "Ge161": 0.27, "Ge162": 0.26, "mean of all atoms": 0.04}, "gap_eV": {"r²SCAN+rVV10": 1.85, "HSE06-D3(BJ)": 2.31}, "dipole_e_Å": -1.33}, {"state": "saddle 1", "is": "a saddle", "energy_eV": 0.92, "lengths_Å": {"Ge161–Ge11": 3.31, "Ge162–Cl159": 3.73, "Ge161–Ge162": 2.4, "Ge11–Cl159": 2.88}, "angles_deg": {"Ge162–Ge161–Ge11": 115, "Cl159–Ge11–Ge161": 71, "Ge161–Ge162–Cl159": 68, "Ge11–Cl159–Ge162": 93}, "imaginary_wavenumber_per_cm": 95, "stiff_vibrations_per_cm": [1712, 2129, 2150, 2178, 2185, 2206], "bonded_neighbours_Å": {"Ge11": "H166 1.79, Si27 2.36, Si23 2.38, Ge12 2.50", "Cl159": "Si27 2.66", "Ge161": "H167 1.52, H168 1.52, H166 1.63, Ge162 2.40", "Ge162": "H164 1.51, H165 1.52, H163 1.53, Ge161 2.40"}, "loewdin_charges_e": {"Ge11": 0.23, "Cl159": -0.47, "Ge161": 0.41, "Ge162": 0.31, "mean of all atoms": 0.04}, "gap_eV": {"r²SCAN+rVV10": 1.41, "HSE06-D3(BJ)": 1.89}, "dipole_e_Å": -0.73, "other_bonds_since_the_reactants": "Ge11–H166 and Si27–Cl159 formed"}, {"state": "intermediate 1", "is": "a minimum", "energy_eV": 0.8, "lengths_Å": {"Ge161–Ge11": 3.16, "Ge162–Cl159": 4.06, "Ge161–Ge162": 2.41, "Ge11–Cl159": 3.27}, "other_bonds_since_the_reactants": "Ge11–H166 and Si27–Cl159 formed"}, {"state": "intermediate 2", "is": "a minimum", "energy_eV": 0.8, "lengths_Å": {"Ge161–Ge11": 3.14, "Ge162–Cl159": 3.92, "Ge161–Ge162": 2.41, "Ge11–Cl159": 3.27}, "other_bonds_since_the_reactants": "Ge11–H166 and Si27–Cl159 formed"}, {"state": "saddle 2", "is": "a saddle", "energy_eV": 1.91, "lengths_Å": {"Ge161–Ge11": 2.92, "Ge162–Cl159": 2.47, "Ge161–Ge162": 2.73, "Ge11–Cl159": 3.5}, "angles_deg": {"Ge162–Ge161–Ge11": 118, "Cl159–Ge11–Ge161": 58, "Ge161–Ge162–Cl159": 75, "Ge11–Cl159–Ge162": 107}, "imaginary_wavenumber_per_cm": 201, "stiff_vibrations_per_cm": [1501, 2004, 2043, 2081, 2115, 2130], "bonded_neighbours_Å": {"Ge11": "H166 1.70, Si27 2.39, Si23 2.39, Ge12 2.49, Ge161 2.92", "Cl159": "Ge162 2.47", "Ge161": "H167 1.55, H168 1.55, H166 1.68, Ge162 2.73, Ge11 2.92", "Ge162": "H164 1.53, H165 1.53, H163 1.53, Cl159 2.47, Ge161 2.73"}, "loewdin_charges_e": {"Ge11": 0.15, "Cl159": -0.39, "Ge161": 0.26, "Ge162": 0.49, "mean of all atoms": 0.04}, "gap_eV": {"r²SCAN+rVV10": 1.75, "HSE06-D3(BJ)": 2.19}, "dipole_e_Å": -0.89, "other_bonds_since_the_reactants": "Ge11–H166 formed"}, {"state": "the path's end", "is": "a minimum", "energy_eV": -0.22, "lengths_Å": {"Ge161–Ge11": 2.42, "Ge162–Cl159": 2.19, "Ge161–Ge162": 4.0, "Ge11–Cl159": 3.59}, "stiff_vibrations_per_cm": [2141, 2165, 2169, 2175, 2198, 2210], "bonded_neighbours_Å": {"Ge11": "Si23 2.40, Si27 2.41, Ge161 2.42, Ge12 2.49", "Cl159": "Ge162 2.19", "Ge161": "H166 1.52, H168 1.52, H167 1.52, Ge11 2.42", "Ge162": "H164 1.51, H163 1.52, H165 1.52, Cl159 2.19"}, "loewdin_charges_e": {"Ge11": -0.04, "Cl159": -0.27, "Ge161": 0.31, "Ge162": 0.61, "mean of all atoms": 0.04}, "gap_eV": {"r²SCAN+rVV10": 1.86, "HSE06-D3(BJ)": 2.32}, "dipole_e_Å": -0.71}, {"state": "the surface after the step", "is": "a minimum", "lengths_Å": {"Ge161–Ge11": 2.43}, "stiff_vibrations_per_cm": [2159, 2181, 2188], "bonded_neighbours_Å": {"Ge11": "Si23 2.40, Si27 2.41, Ge161 2.43, Ge12 2.50", "Ge161": "H166 1.52, H168 1.52, H167 1.52, Ge11 2.43"}, "loewdin_charges_e": {"Ge11": -0.05, "Ge161": 0.32, "mean of all atoms": 0.04}, "gap_eV": {"r²SCAN+rVV10": 1.85, "HSE06-D3(BJ)": 2.32}, "band_edges_from_the_vacuum_eV": {"r²SCAN+rVV10": {"highest_filled": -6.28, "lowest_empty": -4.43}, "HSE06-D3(BJ)": {"highest_filled": -6.61, "lowest_empty": -4.29}}, "dipole_e_Å": -1.06}, {"state": "the leaving gas", "is": "a molecule of GeH₃Cl", "lengths_Å": {"Ge162–Cl159": 2.15}, "stiff_vibrations_per_cm": [2168, 2184, 2184], "bonded_neighbours_Å": {"Cl159": "Ge162 2.15", "Ge162": "H165 1.52, H164 1.52, H163 1.52, Cl159 2.15"}, "loewdin_charges_e": {"Cl159": -0.29, "Ge162": 0.65, "mean of all atoms": 0.05}, "homo_lumo_gap_eV": {"r²SCAN+rVV10": 6.64, "HSE06-D3(BJ)": 7.32}}]}, "structures": {"about": "Positions in Å of the reacting groups and the atoms that hold them, with the vacuum along +z. The slab is periodic in its plane, so two bonded atoms may be printed a cell apart. The minima and saddles are r²SCAN+rVV10's.", "the path's start": "Ge11 8.35 7.69 14.99; Ge12 10.86 7.69 15.00; Si23 7.77 5.72 13.76; Si27 7.77 9.66 13.76; Cl159 7.57 7.71 17.00; Ge161 9.00 5.93 20.10; Ge162 6.60 5.91 20.19; H163 6.14 5.84 21.64; H164 6.01 7.17 19.57; H165 6.03 4.70 19.46; H166 9.52 5.70 18.69; H167 9.53 7.27 20.60; H168 9.55 4.83 21.01", "saddle 1": "Ge11 8.48 7.65 14.90; Ge12 10.98 7.67 14.94; Si23 7.77 5.69 13.75; Si27 7.68 9.63 13.90; Cl159 6.06 8.88 15.86; Ge161 8.42 7.51 18.21; Ge162 6.25 7.19 19.18; H163 6.56 6.85 20.64; H164 5.46 8.48 19.09; H165 5.56 6.03 18.50; H166 8.25 7.21 16.62; H167 9.00 8.92 18.23; H168 9.46 6.47 18.60", "saddle 2": "Ge11 8.45 7.64 14.96; Ge12 10.95 7.66 14.95; Si23 7.79 5.71 13.72; Si27 7.76 9.66 13.89; Cl159 5.81 9.51 16.29; Ge161 8.13 8.01 17.84; Ge162 5.80 9.11 18.73; H163 6.74 10.04 19.50; H164 4.44 9.81 18.62; H165 5.53 7.78 19.45; H166 7.60 7.34 16.39; H167 9.05 9.12 17.27; H168 9.13 6.90 18.24", "the path's end": "Ge11 8.39 7.64 15.14; Ge12 10.87 7.68 14.94; Si23 7.79 5.76 13.78; Si27 7.79 9.62 13.89; Cl159 5.79 9.55 16.70; Ge161 8.14 7.31 17.52; Ge162 5.38 9.91 18.81; H163 5.78 11.35 19.06; H164 3.91 9.64 19.02; H165 6.27 8.92 19.55; H166 6.73 6.85 17.87; H167 8.47 8.63 18.21; H168 9.16 6.25 17.90"}, "notes_on_the_results": {"doubts": ["The products apart lie below the path's end, so the surface or the molecule has rearranged, and the desorption energy is no plain binding energy."]}, "run_times": ["relaxations with the learned potential PET-MAD and D3(BJ) (160 atoms): 29 s on 8 vCPUs (AMD EPYC).", "search for the step's paths with the learned potential PET-MAD and D3(BJ) (168 atoms): 4,668 s on 16 vCPUs (Intel Xeon).", "r²SCAN+rVV10 relaxation in our DFT code, with the learned potential PET-MAD choosing the steps, 4 runs (160 to 168 atoms): 53 to 221 s each on 16 vCPUs (AMD EPYC, Intel Xeon, Intel Xeon 6975P-C).", "r²SCAN+rVV10 single point in our DFT code, with a search for lower electronic states, 10 runs (160 to 168 atoms): 147 to 542 s each on 16 vCPUs (AMD EPYC, AMD EPYC 9755, Intel Xeon, Intel Xeon 6975P-C).", "r²SCAN+rVV10 relaxation of a molecule in our DFT code, with the learned potential PET-MAD choosing the steps, 2 runs (5 to 8 atoms): 21 to 58 s each on 8 vCPUs (AMD EPYC, Intel Xeon).", "r²SCAN+rVV10 single point of a molecule in our DFT code, with a search for lower electronic states, 2 runs (5 to 8 atoms): 20 to 65 s each on 8 vCPUs (AMD EPYC, Intel Xeon).", "r²SCAN+rVV10 search for saddles and their ends in our DFT code, with the learned potential PET-MAD choosing the steps (168 atoms): 4,404 s on 16 vCPUs (Intel Xeon).", "rev-vdW-DF2 single point of a molecule in our DFT code, with a search for lower electronic states, 2 runs (5 to 8 atoms): 14 to 52 s each on 8 vCPUs (AMD EPYC, Intel Xeon).", "RPBE single point of a molecule in our DFT code, with a search for lower electronic states, 2 runs (5 to 8 atoms): 6 to 37 s each on 8 vCPUs (AMD EPYC, Intel Xeon).", "HSE06-D3(BJ) single point of a molecule in our DFT code, with a search for lower electronic states, 2 runs (5 to 8 atoms): 18 to 52 s each on 8 vCPUs (AMD EPYC, Intel Xeon).", "ωB97M-V single point of a molecule in our DFT code, with a search for lower electronic states, 2 runs (5 to 8 atoms): 39 to 114 s each on 8 vCPUs (AMD EPYC, Intel Xeon).", "rev-vdW-DF2 single point in our DFT code, with a search for lower electronic states (160 atoms): 111 s on 16 vCPUs (AMD EPYC).", "RPBE single point in our DFT code, with a search for lower electronic states (160 atoms): 87 s on 16 vCPUs (AMD EPYC).", "HSE06-D3(BJ) single point in our DFT code, with a search for lower electronic states (160 atoms): 21 s on one H200.", "ωB97M-V single point in our DFT code, with a search for lower electronic states (160 atoms): 74 s on one H200.", "rev-vdW-DF2 single points on 5 structures in our DFT code, with a search for lower electronic states (168 atoms): 1,486 s on 16 vCPUs (Intel Xeon).", "RPBE single points on 5 structures in our DFT code, with a search for lower electronic states (168 atoms): 284 s on 16 vCPUs (AMD EPYC).", "HSE06-D3(BJ) single points on 5 structures in our DFT code, with a search for lower electronic states (168 atoms): 3,882 s on 16 vCPUs (AMD EPYC).", "a run of our DFT code that needed more memory (163 atoms): 1,488 s on 16 vCPUs (Intel Xeon).", "ωB97M-V single points on 5 structures in our DFT code, with a search for lower electronic states (168 atoms): 14,524 s on 32 vCPUs (AMD EPYC 9755).", "r²SCAN+rVV10 force constants by finite differences in our DFT code, 6 runs (160 to 168 atoms): 524 to 4,514 s each on 16 vCPUs (AMD EPYC, Intel Xeon).", "r²SCAN+rVV10 force constants by finite differences in our DFT code, 2 runs (5 to 8 atoms): 106 to 119 s each on 8 vCPUs (AMD EPYC, Intel Xeon)."]}